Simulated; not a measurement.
{"formula": "Ba2AgCuTe2F2", "space_group": "P-4m2", "property": "dielectric response", "method": {"name": "r²SCAN perturbation theory, at 0 K", "program": "dft", "known_error": "In our tests against measurements, in r²SCAN, electronic permittivities over 5, in transition metals' compounds, were typically 16% too high (12 crystals), and static ones under 20 in those compounds were 13% off (10, mostly measured at room temperature)."}, "notes": ["Our six compounds of Cu had electronic permittivities 15 to 38% too high.", "The indices and the reflectance, at normal incidence, hold well below the gap and above the vibrations, and the polarisability is by Clausius and Mossotti's relation. A single permittivity is a mean over directions, and the single index and the reflectance follow from the mean electronic permittivity. The principal indices are listed lowest first, and the birefringence is their spread.", "Tensors have x along a and y in the plane of a and b, and a Born tensor is that of the atom at its site's listed position, with a row for each direction of the field. An element's sites are numbered in the structure's order.", "The listed frequencies are harmonic, at Γ and transverse, with each degenerate set given once. Stability away from Γ wasn't calculated.", "The values leave out spin–orbit coupling.", "The remaining notes are on the crystal's structure and ground state.", "r²SCAN puts Cu's and Ag's filled d levels too high, so such a compound's gap is typically 0.6 to 1.1 eV too narrow, and can close.", "With spin–orbit coupling a gap in r²SCAN is usually too narrow, so it needn't be nearer the real one than the gap without."], "caution": "Some of these results are doubtful; see the notes after them.", "structure": {"cell": {"a": 4.499, "c": 9.533}, "sites": [["Ag", "1a", 0, 0, 0], ["Ba", "2g", 0, 0.5, 0.3493], ["Cu", "1b", 0.5, 0.5, 0], ["Te", "2g", 0, 0.5, 0.826], ["F", "1c", 0.5, 0.5, 0.5], ["F", "1d", 0, 0, 0.5]], "relaxed_in": "r²SCAN", "starting_structure": "a calculated one from the Open Quantum Materials Database"}, "values": {"static_permittivity": 15.2, "electronic_permittivity": 5.88, "ionic_permittivity": 9.28, "refractive_index": 2.42, "principal_refractive_indices": [2.161, 2.546, 2.546], "birefringence": 0.384, "reflectance_below_the_gap": 0.173, "electronic_polarisability_Å3_per_formula_unit": 28.5, "static_permittivity_tensor": [[15.5, 0, 0], [0, 15.5, 0], [0, 0, 14.4]], "electronic_permittivity_tensor": [[6.48, 0, 0], [0, 6.48, 0], [0, 0, 4.67]], "born_charges_e": [{"site": "Ag", "mean": 0.87, "tensor": [[1.1, 0, 0], [0, 1.1, 0], [0, 0, 0.39]]}, {"site": "Ba", "mean": 3.03, "tensor": [[2.81, 0, 0], [0, 2.82, 0], [0, 0, 3.48]]}, {"site": "Cu", "mean": 0.99, "tensor": [[1.23, 0, 0], [0, 1.23, 0], [0, 0, 0.5]]}, {"site": "Te", "mean": -2.11, "tensor": [[-2.57, 0, 0], [0, -2.32, 0], [0, 0, -1.44]]}, {"site": "F1", "mean": -1.85, "tensor": [[-1.54, 0, 0], [0, -1.54, 0], [0, 0, -2.48]]}, {"site": "F2", "mean": -1.85, "tensor": [[-1.54, 0, 0], [0, -1.54, 0], [0, 0, -2.49]]}], "infrared_active_frequencies_cm-1": [8, 47, 66, 69, 79, 93, 115, 136, 194, 198, 230, 245], "permittivity_that_each_adds": [0.17, 1.31, 1.64, 0.03, 1.86, 0.87, 0.62, 0.33, 1.48, 0.0, 0.0, 0.97], "other_optical_frequencies_cm-1": [108, 134], "highest_polar_longitudinal_frequency_cm-1": 319}, "ground_state": {"method": "r²SCAN", "program": "dft", "energy_above_hull_meV_per_atom": 22, "magnetic_order": "none"}, "notes_on_the_results": {"notes": ["Of the 9.28 that the ions add to the mean permittivity, 1.86 comes from the vibration at 79 cm⁻¹ (kinetic energy 48% Ba and 38% Te), 1.64 from that at 66 cm⁻¹ (38% Ba, 26% Ag, 25% Te and 11% Cu) and 1.48 from that at 194 cm⁻¹ (89% F and 11% Ba). The lowest vibration that adds 0.1 or more is at 8 cm⁻¹ (34% Ag, 31% Cu and 31% Te), and adds 0.17. The polar vibrations' mean frequency, weighted by what each adds and taken over inverse squares, is 48 cm⁻¹.", "The lowest optical vibration's kinetic energy is 34% Ag, 31% Cu and 31% Te, and the highest one's 90% F.", "The lowest frequency is too near zero to tell whether the crystal would distort, since for such a vibration a real one under 20 cm⁻¹ can't be told from an imaginary one.", "In this method a strain lowers the structure's energy, so it is mechanically unstable, and these values are for it undistorted."]}, "run_times": {"this_property": ["r²SCAN DFPT Γ-point phonons, permittivity and Born charges with their ground state (8 atoms, 72 k-points, further k-points of its own for the field's response): 52 s on 16 vCPUs (Intel Xeon).", "r²SCAN DFPT Γ-point phonons with their ground state (8 atoms, 294 k-points): 90 s on 16 vCPUs (Intel Xeon).", "Together these used 38 vCPU-minutes."]}}